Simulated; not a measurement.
{"formula": "Pb2V2O5(SeO3)2", "space_group": "P-1", "property": "relaxed structure and ground state", "method": {"name": "rVV10", "program": "VASP 6.6.1", "in_general": "The crystal is relaxed with density functional theory in VASP, a plane-wave PAW code, using rVV10, a nonlocal van der Waals functional, with spin. DFT starts from a learned potential's guess (PET-MAD or PET-OMat) where that lies near the starting structure, and from the starting structure too where the guess goes far. A few collinear magnetic orders are tried wherever a moment survives, and the relaxation keeps the starting symmetry unless such an order lowers it. All this is at 0 K, for perfectly ordered crystals, without zero-point energy, spin–orbit coupling or a Hubbard U. VASP gives the energies, forces and stresses, and our own optimiser moves the atoms and the cell, with the stress corrected for the finite cutoff.", "caveats": ["Spin–orbit coupling, which is left out, may narrow this gap. In our tests on 186 insulators with lead, pooled over methods from PBE and r²SCAN to hybrids and G₀W₀, it took 0.3 eV off the gap in the median, and up to 1.4."]}, "values": {"volume_Å3_per_atom": 14.41, "density_g_per_cm3": 5.76, "formation_energy_eV_per_atom": -1.706, "band_gap_eV": 2.3, "least_direct_gap_eV": 2.38, "magnetic_order": "none"}, "structure": {"cell": {"a": 6.889, "b": 7.247, "c": 9.939, "alpha": 96.79, "beta": 92.73, "gamma": 95.17}, "sites": [["Pb", "2i", 0.1267, 0.4493, 0.2557], ["Pb", "2i", 0.1751, 0.1411, 0.8993], ["V", "2i", 0.3324, 0.9471, 0.248], ["V", "2i", 0.3322, 0.838, 0.5505], ["Se", "2i", 0.3378, 0.6616, 0.9499], ["Se", "2i", 0.3396, 0.3986, 0.5984], ["O", "2i", 0.1172, 0.7539, 0.9204], ["O", "2i", 0.1094, 0.7312, 0.5355], ["O", "2i", 0.1315, 0.7895, 0.2261], ["O", "2i", 0.2272, 0.3984, 0.7489], ["O", "2i", 0.26, 0.1305, 0.1784], ["O", "2i", 0.2703, 0.4715, 0.0382], ["O", "2i", 0.328, 0.0252, 0.4354], ["O", "2i", 0.3632, 0.9734, 0.7081], ["O", "2i", 0.4413, 0.7028, 0.3686], ["O", "2i", 0.4531, 0.826, 0.0879], ["O", "2i", 0.4606, 0.6309, 0.6227]], "relaxed_in": "rVV10", "starting_structure": "a measured one from the Crystallography Open Database", "before_relaxation": {"space_group": "P-1", "cell": {"a": 6.832, "b": 7.181, "c": 9.857, "alpha": 96.03, "beta": 93.66, "gamma": 95.45}, "sites": [["Pb", "2i", 0.1366, 0.4492, 0.2531], ["Pb", "2i", 0.1778, 0.1435, 0.8967], ["V", "2i", 0.3343, 0.9421, 0.2479], ["V", "2i", 0.3427, 0.8411, 0.5517], ["Se", "2i", 0.3335, 0.6621, 0.953], ["Se", "2i", 0.3416, 0.403, 0.6021], ["O", "2i", 0.1173, 0.7511, 0.9223], ["O", "2i", 0.1202, 0.7345, 0.5298], ["O", "2i", 0.1332, 0.785, 0.2276], ["O", "2i", 0.2287, 0.3922, 0.7468], ["O", "2i", 0.2608, 0.1207, 0.175], ["O", "2i", 0.2685, 0.4733, 0.0389], ["O", "2i", 0.3345, 0.0283, 0.4327], ["O", "2i", 0.3615, 0.972, 0.7088], ["O", "2i", 0.4472, 0.7025, 0.3676], ["O", "2i", 0.451, 0.8193, 0.0872], ["O", "2i", 0.4632, 0.6279, 0.6275]]}}, "measured": ["Measured at an unlisted temperature: a = 6.832 Å, b = 7.181 Å, c = 9.857 Å, α = 96.03°, β = 93.66° and γ = 95.45° (Li et al., Inorganic Chemistry, 2010; COD 4315913). The relaxed volume is 2.6% larger. In the measured cell, the relaxed fractional coordinates put every atom within 0.10 Å of its measured place."], "notes_on_the_results": {"notes": ["Relaxed Pb₂V₂O₅(SeO₃)₂: space group P-1, 34 atoms in the primitive cell, 14.41 Å³ per atom, 5.76 g/cm³", "Neighbours: Pb1 has 6 O at 2.44 to 2.81 Å [1 more O at 3.04 Å]. Pb2 has 8 O at 2.52 to 2.85 Å. V1 and V2 have 6 O (5 at 1.65 to 2.15 and 1 at 2.41 to 2.45 Å) [VO₆ octahedron, uneven bonds, angles 72 to 108°]. Se1 and Se2 have 3 O at 1.72 to 1.81 Å [SeO₃ trigonal pyramid]. O1 has 1 Se at 1.74 Å and 3 Pb (1 at 2.59, 1 at 2.83 and 1 at 2.85 Å). O2 has 1 V at 1.65 Å. O3 and O5 have 1 V at 1.67 to 1.70 Å and 2 Pb at 2.51 to 2.82 Å. O4 and O6 have 1 Se at 1.72 to 1.76 Å and 2 Pb at 2.44 to 2.77 Å. O7 has 3 V (2 at 1.88 and 1 at 2.45 Å, the nearest two 117° apart). O8 has 2 V at 1.74 and 2.13 Å (109° apart) and 1 Pb at 2.60 Å. O9 has 1 Se at 1.77 Å, 2 V at 2.15 and 2.41 Å and 1 Pb at 2.81 Å. O10 has 1 Se at 1.81 Å, 1 V at 1.98 Å (Se–O–V 128°) and 1 Pb at 2.55 Å. O11 has 1 Se at 1.79 Å and 1 V at 2.00 Å (Se–O–V 120°). The shortest V–V distance is 3.15 Å, Pb–V 3.70 Å and Pb–Pb 3.81 Å.", "Formation energy: −1.706 eV per atom, from fcc Pb (space group Fm-3m), bcc V (space group Im-3m), trigonal Se (space group P3_121) and O₂ molecules.", "Magnetism: no moments survive from a start with parallel spins.", "Band gap (rVV10): 2.30 eV, indirect, from a point near k = (0.24, 0.09, −0.5) to a point near k = (−0.37, 0.37, 0.35). The least direct gap is 2.38 eV, at a point near k = (0.26, 0.09, −0.43). Spin–orbit coupling, which is left out, may narrow this gap. In our tests on 186 insulators with lead, pooled over methods from PBE and r²SCAN to hybrids and G₀W₀, it took 0.3 eV off the gap in the median, and up to 1.4. Here k is in the reciprocal axes of the conventional cell."]}, "run_times": {"this_calculation": ["The learned potential PET-OMat, first guess at the structure, which DFT may not use (34 atoms): 12 s on 4 vCPUs (AMD EPYC).", "VASP, rVV10 single point (34 atoms, 12 k-points, spin-polarised, light settings): 4.5 min on 32 vCPUs (AMD EPYC).", "The learned potential PET-OMat, finite-difference Hessian to precondition DFT's relaxation, 3 runs (34 atoms): 17 to 20 s each on 4 vCPUs (AMD EPYC), summing to 55 s.", "VASP, rVV10 relaxation, 3 runs (34 atoms): from 6.8 min (12 k-points, 3 steps) to 19 min (48 k-points, 3 steps) on 32 vCPUs, summing to 36 min.", "VASP, rVV10 single point with band energies (34 atoms, 24 k-points, bands at 198 k-points): 32 min on 32 vCPUs (AMD EPYC).", "Together these used 39 vCPU-hours."]}}